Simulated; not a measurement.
{"formula": "Pd5Au2Zn", "space_group": "I4/mmm", "property": "relaxed structure and formation energy", "method": {"name": "r²SCAN", "program": "dft", "known_error": "On alloys and other crystals with few anions or none in our tests, it missed measured formation enthalpies by 0.05 eV per atom and volumes by 1.5% on average. Its competing phases and elements may have used any of our builds. Put on one zero, their energies agreed within 0.13 meV per atom in nine of ten, but about one magnetic run in fifty ended in another state."}, "notes": ["A learned potential took the relaxation's first steps, and DFT finished it. No distortion of lower symmetry was looked for, except any that an order of spins or orbitals brings, so the crystal may be unstable against one.", "The values with spin–orbit coupling rest on a further run, with no atom moved. All the others leave it out.", "The hull is built from a list of measured and predicted phases of these elements, in the same method. Most of those were relaxed by a learned potential and then loosely by DFT, which in a few left the potential's cell as it was.", "In our tests the cohesive energies of 22 transition metals missed by 0.4 eV per atom on average, and a compound carries its elements' errors in proportion.", "The states at the Fermi level are averaged over about 0.1 eV.", "A label such as Pd1 counts that element's sites, in the structure's order.", "The formation energy is relative to fcc Pd (ferromagnetic in r²SCAN, unlike the real metal; the moments lower that metal by about 10 meV per Pd atom), fcc Au and hcp Zn."], "values": {"formation_energy_eV_per_atom": -0.211, "energy_above_hull_meV_per_atom": 26, "cohesive_energy_eV_per_atom": 3.81, "band_gap_eV": 0.0, "states_at_fermi_level_per_eV_per_atom": 0.63, "unenhanced_sommerfeld_coefficient_mJ_per_K2_per_mol_of_atoms": 1.48, "density_g_per_cm3": 13.41, "volume_Å3_per_atom": 15.34, "magnetic_order": "none", "formation_energy_with_spin_orbit_eV_per_atom": -0.218, "band_gap_with_spin_orbit_eV": 0.0, "states_at_fermi_level_with_spin_orbit_per_eV_per_atom": 0.64, "dimensions_of_bonding": 3, "is_polar": false, "nearest_neighbours_Å": {"Pd–Au": 2.79, "Pd–Pd": 2.79, "Pd–Zn": 2.79}, "neighbours": {"Pd1": "8 Pd at 2.79 Å and 4 Au at 2.79 Å [cuboctahedron]", "Pd2": "2 Zn at 2.79 Å, 6 Pd at 2.79 Å and 4 Au at 2.79 Å [cuboctahedron]", "Au": "10 Pd at 2.79 Å and 2 Zn at 2.79 Å [cuboctahedron]", "Zn": "8 Pd at 2.79 Å and 4 Au at 2.79 Å [cuboctahedron]"}, "shortest_distances_of_other_pairs_Å": {"Au–Au": 3.94}, "lowest_mixture_of_other_formulas": [{"formula": "PdAu", "space_group": "I4_1/amd", "share_of_atoms": 0.5, "formation_energy_eV_per_atom": -0.111, "structure_is_from": "our own calculations"}, {"formula": "Pd2Zn", "space_group": "Pnma", "share_of_atoms": 0.312, "formation_energy_eV_per_atom": -0.48, "structure_is_from": "the Materials Project"}, {"formula": "Pd8Zn", "space_group": "I4/mmm", "share_of_atoms": 0.188, "formation_energy_eV_per_atom": -0.166, "structure_is_from": "OQMD"}], "energy_above_that_mixture_meV_per_atom": 26}, "structure": {"cell": {"a": 5.579, "c": 7.886}, "sites": [["Pd", "2a", 0, 0, 0], ["Pd", "8f", 0.25, 0.25, 0.25], ["Au", "4c", 0, 0.5, 0], ["Zn", "2b", 0, 0, 0.5]], "relaxed_in": "r²SCAN", "before_relaxation": {"source": "a calculated one from the Alexandria database", "space_group": "I4/mmm", "cell": {"a": 5.693, "c": 7.827}, "sites": [["Pd", "2a", 0, 0, 0], ["Pd", "8f", 0.25, 0.25, 0.25], ["Au", "4c", 0, 0.5, 0], ["Zn", "2b", 0, 0, 0.5]]}}, "notes_on_the_results": {"notes": ["Another structure of this formula, one from Alexandria in space group Pbam, lies 11 meV per atom below the crystal. That structure has a formation energy of −0.222 eV per atom and 15.4 Å³ per atom, and is listed with 16 atoms in its primitive cell. On its own mesh of k-points, that structure's gap is zero in r²SCAN.", "No lower state came from starting with parallel spins."]}, "run_times": {"relaxation_and_ground_state": ["The learned potential PET-MAD, first guess at the structure, which DFT may not use (8 atoms): 8 s on 4 vCPUs (Intel Xeon).", "r²SCAN single point, 5 runs (8 atoms): from 8 s (75 k-points, spin-polarised) to 22 s (7×7×7 k-mesh, spin-polarised, light settings) on 4 vCPUs (Intel Xeon), summing to 70 s.", "r²SCAN relaxation (8 atoms, 7×7×7 k-mesh, 7 steps): 27 s on 4 vCPUs (Intel Xeon).", "r²SCAN relaxation (8 atoms, 9×9×9 k-mesh, 5 steps): 13 s on 16 vCPUs (Intel Xeon).", "r²SCAN single point with band energies (8 atoms, 7×7×7 k-mesh, bands at 163 k-points): 38 s on 4 vCPUs (Intel Xeon).", "r²SCAN single point with density of states (8 atoms, 6×6×6 k-mesh, 12×12×12 k-mesh for the density of states): 50 s on 4 vCPUs (Intel Xeon).", "r²SCAN+SOC single point with density of states (8 atoms, 6×6×6 k-mesh, 12×12×12 k-mesh for the density of states): 26 s on 16 vCPUs (Intel Xeon).", "Together these used 23 vCPU-minutes."]}}